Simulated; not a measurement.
{"formula": "BaPd2P4", "space_group": "I4/mmm", "property": "Seebeck coefficient against doping and temperature", "of": {"carriers": "holes"}, "method": {"name": "Boltzmann equation at a constant relaxation time, on r²SCAN's bands with spin–orbit coupling", "program": "The DFT code and BoltzTraP2 26.3.1", "known_error": "In our tests on six undoped semimetals at 300 K, it had the wrong sign in four, and missed the measured coefficients by 9 to 177 μV/K. In later tests with the DFT code on ScAs and WSi₂, whose bands overlap by over 1 eV, it had the right signs, and missed their small coefficients by up to 7 μV/K. Our only test on a doped crystal whose bands overlap by over 0.1 eV in r²SCAN was Cu₃SbSe₄, which is really a semiconductor, and there it missed measured coefficients by up to 340 μV/K."}, "notes": ["Each mass is that of one parabolic band with as many holes and the same conductivity or Seebeck coefficient. Those are of the holes alone, and count the undoped crystal's own among them.", "The values without an axis are for grains of all orientations side by side.", "While one sign of carrier conducts, the coefficient depends on how the relaxation time changes with energy, and not on its length. The second set of values has scattering in proportion to the density of states, which in doped crystals missed measurements by more, nearly always falling short, and sometimes had the wrong sign. Among undoped semimetals it had the measured sign in CoSi, NbP, NbAs, TaAs and ScAs, but on r²SCAN's bands not in Fe₂VAl.", "Doping only moves the Fermi level in the static crystal's bands, which is crude at 10²¹ per cm³. Phonon drag and polarons are left out, and whether the crystal can be so doped or so heated isn't calculated."], "caution": "Some of these results are doubtful; see the notes after them.", "values": {"net_doping_per_cm3": [1e+18, 1e+19, 1e+20, 1e+21], "seebeck_coefficient_microvolt_per_K": {"300 K": [23, 23, 22, 18], "600 K": [32, 32, 33, 31], "900 K": [31, 31, 32, 36]}, "seebeck_coefficient_with_scattering_by_density_of_states_microvolt_per_K": {"300 K": [4, 4, 4, -1], "600 K": [-3, -3, -2, 0], "900 K": [-7, -6, -6, -2]}, "seebeck_coefficient_by_axis_microvolt_per_K": {"a": {"300 K": [25, 25, 25, 20], "600 K": [36, 36, 36, 34], "900 K": [33, 33, 34, 38]}, "c": {"300 K": [15, 15, 15, 12], "600 K": [23, 23, 23, 23], "900 K": [23, 23, 24, 27]}}, "conductivity_over_relaxation_time_1e18_per_ohm_m_s": {"300 K": [170, 170, 170, 210], "600 K": [170, 170, 170, 200], "900 K": [180, 180, 180, 200]}, "conductivity_over_relaxation_time_by_axis_1e18_per_ohm_m_s": {"a": {"300 K": [190, 190, 200, 240], "600 K": [190, 190, 190, 230], "900 K": [200, 200, 200, 230]}, "c": {"300 K": [130, 130, 130, 150], "600 K": [130, 130, 130, 150], "900 K": [130, 130, 130, 150]}}, "undoped_seebeck_coefficient_microvolt_per_K": {"300 K": 23, "600 K": 32, "900 K": 31}, "undoped_seebeck_coefficient_with_scattering_by_density_of_states_microvolt_per_K": {"300 K": 4, "600 K": -3, "900 K": -7}, "undoped_seebeck_coefficient_by_axis_microvolt_per_K": {"a": {"300 K": 25, "600 K": 36, "900 K": 33}, "c": {"300 K": 15, "600 K": 23, "900 K": 23}}, "undoped_conductivity_over_relaxation_time_1e18_per_ohm_m_s": {"300 K": 170, "600 K": 170, "900 K": 180}, "undoped_conductivity_over_relaxation_time_by_axis_1e18_per_ohm_m_s": {"a": {"300 K": 190, "600 K": 190, "900 K": 200}, "c": {"300 K": 130, "600 K": 130, "900 K": 130}}, "undoped_carriers_of_each_sign_per_cm3": {"300 K": 9.7e+20, "600 K": 1e+21, "900 K": 1.2e+21}, "fermi_level_below_the_valence_band_top_eV": {"300 K": [0.23, 0.23, 0.24, 0.3], "600 K": [0.22, 0.22, 0.23, 0.3], "900 K": [0.21, 0.21, 0.22, 0.29]}, "conductivity_mass_in_electron_masses": {"300 K": [0.25, 0.25, 0.25, 0.3], "600 K": [0.28, 0.28, 0.28, 0.33], "900 K": [0.32, 0.32, 0.32, 0.36]}, "seebeck_mass_in_electron_masses": {"300 K": [1.7, 1.7, 1.7, 1.5], "600 K": [1.6, 1.6, 1.6, 1.5], "900 K": [1.6, 1.6, 1.6, 1.5]}, "highest_power_factor_over_relaxation_time_1e10_W_per_m_K2_s": {"300 K": 8.7, "600 K": 20, "900 K": 26}, "doping_at_that_power_factor_per_cm3": {"300 K": 1e+17, "600 K": 6e+20, "900 K": 1e+21}, "seebeck_coefficient_at_that_power_factor_microvolt_per_K": {"300 K": 23, "600 K": 33, "900 K": 36}, "overlap_of_these_bands_eV": 0.76}, "structure": {"cell": {"a": 6.845, "c": 5.962}, "sites": [["Ba", "2a", 0, 0, 0], ["Pd", "4d", 0, 0.5, 0.25], ["P", "8j", 0.2732, 0.5, 0]], "relaxed_in": "r²SCAN", "starting_structure": "a calculated one from the Materials Project"}, "ground_state": {"method": "r²SCAN", "program": "dft", "energy_above_hull_meV_per_atom": 21, "magnetic_order": "none"}, "notes_on_the_results": {"notes": ["The undoped crystal's own electrons and holes change the coefficient by 10 μV/K or more up to 10²¹ per cm³ at 300 K, up to 10²¹ at 600 K and up to 10²¹ at 900 K, and the second set's often at heavier doping and lower temperature too. Those values hang on the overlap, and on giving electrons and holes the same relaxation time. r²SCAN can close a real gap. HSE06 gives these bands no gap.", "The bands have an overlap of 0.76 eV, against an overlap of 0.72 eV without spin–orbit coupling. A narrow gap or an overlap can change much with the method, and these results with it.", "Within 0.3 eV of their top, the valence bands have maxima at a point near k = (0.5, 0.5, 0.14) (4 valleys), at a point near k = (0.01, 0, 0.68) (2 valleys, shared by 2 bands, 0.03 eV lower) and at a point near k = (0.4, 0.4, 0.4) (8 valleys, 0.12 eV lower). Here k is in the reciprocal axes of the conventional cell. Valleys with a barrier of under 15 meV between them count as one.", "BoltzTraP2 interpolated the bands from 713 k-points that symmetry leaves distinct, and misses further points in and around the overlap by about 2 meV.", "If the real crystal has a gap, even HSE06 may leave it too narrow or closed, since the structure was relaxed without one, which can move the bonds that set it.", "The undoped values hang on the overlap, and the coefficient above all on the assumption that electrons and holes have the same relaxation time. At 600 and 900 K the two sets disagree even in its sign, so the bands alone don't settle it.", "The highest power factor is sought among the dopings of 10¹⁷ to 10²¹ per cm³ that give the coefficient the carriers' own sign, and leave the Fermi level within 0.5 eV of the overlap. At 300 and 900 K it is still rising at one of those limits. At 300, 600 and 900 K its coefficient is under 100 μV/K in size, so the carriers' own conduction of heat would leave a poor thermoelectric."]}, "run_times": {"this_property": ["r²SCAN+SOC single point with band energies, 4 runs (7 atoms, 360 k-points): from 9 s (bands at 36 k-points) to 36 s (bands at 253 k-points) on 16 vCPUs (AMD EPYC), summing to 89 s.", "BoltzTraP2, band interpolation and Boltzmann transport (7 atoms, 7 bands, 713 irreducible k-points): 19 s on 4 vCPUs (Intel Xeon).", "BoltzTraP2, band interpolation and search for valleys (7 atoms, 7 bands, 713 irreducible k-points): 16 s on 4 vCPUs (Intel Xeon).", "Together these used 26 vCPU-minutes."]}}